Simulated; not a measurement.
{"step": "Pt(CH2CHCH2)2* → Pt(CH2CHCH2)* + CH2CHCH2*", "covered_by": "CH3*, 6 in the cell, or 3.8 a nm²", "face": "PtSi(011)", "about": "Part of a network of reactions for the thermal atomic layer deposition of PtSi on itself. The slab was cut from the crystal at rev-vdW-DF2's lattice (a = 5.657, b = 3.626, c = 5.967 Å), and is 8.2 Å thick, with its lowest 50% of atoms held and Si outermost. In rev-vdW-DF2 it had the lowest surface energy of 37 endings of 9 low-index faces that aren't polar, each in its smallest cell, at chemical potentials midway between those of the film's equilibria with its two neighbouring solids. In rev-vdW-DF2's tests of this slab with Cl, CO and an adatom, a finer k-mesh than the energies' moved an energy of adsorption by up to 0.02 eV (1.4%), and more held layers by 0.11 eV (9.7%), where the percentages are of those energies' mean size.", "method": "Plane-wave PAW DFT in our DFT code. rev-vdW-DF2 made the structures and vibrations, from starts that learned potentials proposed, and r²SCAN+rVV10, optB88-vdW and RPBE are single points on those structures. optB88-vdW is close kin to rev-vdW-DF2, so their agreement shows little. RPBE has no dispersion, so it binds large fragments too weakly, to the slab and to each other. A star marks what is adsorbed. Energies are electronic, with no zero-point energy unless they say so. PET-MAD ran with D3 dispersion. The slab is Pt48Si48, with its lowest 48 atoms held, in a cell of 1.58 nm² by 25 Å, with a dipole correction. Its k-mesh is 2×2 shifted for structures and 2×2 shifted for energies, which are extrapolated from a Gaussian smearing of 0.2 eV. Each energy had a search for lower electronic states. rev-vdW-DF2's also tested for a magnet, and the other methods have spin only where it found one. In a bond or a structure the slab's atoms are marked (s) and the layer's (l), and z is from the slab's highest atom under the layer alone. Atoms count as bonded within 1.22 times the sum of their covalent radii plus 0.1 Å, and hollows of different stacking aren't told apart. Wavenumbers are with the slab held still, so by the reduced mass the stretch of a bond to one of its atoms is too low, by up to about half where that atom is much the lighter. The layer is held still too, so the stretch of a heavy atom's bond to one of its light atoms can be several times too low. The layer's copies are spectators, and whatever the equation names is added to them. Every structure has that same count, which stay whole on the slab but are arranged anew, and its energy is taken against the layer alone, as its own search arranged it, which needn't be the lowest way. What is added can squeeze the spectators into the rest of a small cell, which can cost more than on a wide face at this coverage. Only a metal atom that is added, bare or in a complex, may bond to spectators, and not if one of its ligands is their like. Any other bond to one counts as another species, and so as another step. Whether such a layer would form, or last at a process's temperature, isn't tested here. Each reactant and product is at its lowest found, in a cell of its own with the whole layer. But Pt(CH2CHCH2)2* was sought by landing the free molecule, so a lower form may lie behind a barrier. A path may pass through such a form, and the values still count from the given one.", "the_layer_alone_in_rev-vdW-DF2": {"copies_by_their_bonds": {"C to 1 Si": 6}}, "search": "The learned potential PET-MAD began 32 scans, tried tops in 64 further arrangements of the spectators, and refined the lowest. DFT tried 4 of its lowest paths, and a lower one may exist. Moves between sites, of the spectators too, are taken to be faster than the step.", "known_errors": ["Against 15 barriers of small molecules on Ru, Rh, Ir and NiAl, derived from measurements (three are those of functionals that match molecular beams, one of them RPBE), the mean absolute error was 0.41 eV (46% of the mean size) in rev-vdW-DF2, 0.50 (55%) in r²SCAN+rVV10, 0.35 (39%) in optB88-vdW and 0.16 (18%) in RPBE. On average rev-vdW-DF2 put the 7 from the gas 0.56 eV (77%) too low, the 5 splittings on the surface 0.29 eV (31%) too low and the 3 recombinations 0.28 eV (22%) too high. In rev-vdW-DF2, 29 differences between them of over 0.2 eV (0.87 on average) were 58% off, and 86% had the right sign. So rev-vdW-DF2 missed our pass mark (0.2 eV and 25%, with differences under 50% off and 85% right in sign). RPBE met it. Trends between faces are barely tested. No measured case had a halogen, a precursor or a large ligand, or was on Mo or a silicide.", "In all 26 whole reactions that were checked against tabulated enthalpies (of metal halides, carbonyls and RuO₄), all four methods put the way from the gaseous precursor to the film too far uphill, by a mean 1.6 to 1.9 eV a molecule (47% to 57% of the mean size). Their spread doesn't show this error, and how it's shared among the steps is unknown.", "That check is of clean faces. Among spectators only two values were checked, water's binding among O on Ru and CO's barrier to burning among O on Rh (with 0.44 of a layer, against the measured 0.5), and the mean absolute error was 0.18 eV (20% of the mean size) in rev-vdW-DF2, 0.33 (37%) in r²SCAN+rVV10, 0.18 (21%) in optB88-vdW and 0.27 (30%) in RPBE. These are too few for a pass.", "A lower arrangement may exist. A fragment that is no step's reactant has seldom had such a start.", "Of 161 random states and tops on covered faces, a search twice as long from another seed found one lower by over 0.1 eV for 29 (18%), by 1.12 eV at most, and only a higher one for 25. It found one for 1 of the 2 that had none.", "In 14 random cases with no spin in the narrower cells, VASP's r²SCAN+rVV10 gave the saddles' heights over their two ends within 0.008 eV of this program's on average (1.0% of their mean size), and 0.04 eV at worst."], "outcome": "On the lowest proposed path DFT couldn't converge this step's saddle, so the barrier is only an estimate, which may be too high or too low. The top is no stationary point: DFT relaxed it with its reacting coordinates held where PET-MAD's path was highest, and with springs on any other bond within the adsorbate that was about to part. ", "top_above_the_reactants_eV": {"clean": {"rev-vdW-DF2": 0.56, "r²SCAN+rVV10": 0.57, "optB88-vdW": 0.51, "RPBE": 0.4}}, "top_above_the_free_molecule_eV": {"clean": {"rev-vdW-DF2": -3.32, "r²SCAN+rVV10": -3.88, "optB88-vdW": -3.42, "RPBE": -2.01}}, "entrance": "PET-MAD pressed the molecule through the layer onto the slab and lifted it off in several ways, and DFT relaxed only the highest point of the lowest one or two, with the height of its centre held and springs that keep its bonds from stretching far, which can raise it. A point whose layer then moved by over 0.8 Å is passed over, so the easiest way in may be lower. It lay 4.5 Å from the slab, and at -0.19 eV against the free molecule in rev-vdW-DF2. So no clear barrier over the gas was seen, but the potential may hide one further in.", "in_rev-vdW-DF2": {"apart": {"Pt(CH2CHCH2)2*": "Pt to 2 Pt and 1 Si; C to 1 Si (×2)"}, "at_the_top": {"bonds_to_the_slab_Å": {"Pt1–Si(s)": [2.29], "Pt1–Pt(s)": [2.79, 2.87], "C7–Si(s)": [1.93], "C15–Si(s)": [1.92]}, "own_bonds_Å": {"Pt1–C2": 2.15, "Pt1–C5": 2.17, "C2–C5": 1.42, "C5–C7": 1.5, "C10–C13": 1.34, "C13–C15": 1.49}, "bader_charge_e": -1.59, "bader_charges_e": {"Pt1": -0.37, "C2": -0.09, "C5": -0.04, "C7": -0.6, "C10": -0.06, "C13": -0.02, "C15": -0.62}, "work_function_eV": {"the_layer_alone": 4.23, "with_it": 4.0}, "wavenumbers_cm-1": "41i 59 68 94 100 121 135 136 192 234 253 333 345 376 430 527 573 656 706 726 751 873 878 907 923 953 977 1018 1040 1107 1107 1166 1171 1210 1287 1356 1363 1392 1408 1462 1615 2927 2932 2976 2979 2999 3012 3017 3043 3098 3128", "to_the_nearest_spectators_Å": ["H8–H(l) 2.03", "H16–H(l) 2.04", "Pt1–H(l) 2.50"]}}, "run_times": ["a search for a fragment's layers with the learned potential PET-MAD (176 atoms): 6,573 s on 16 vCPUs (AMD EPYC).", "anneals by molecular dynamics, and relaxations with a learned potential, and not DFT (120 atoms): 118 s on one shared H100.", "relaxations with a learned potential, and not DFT (120 atoms): 1 s on one shared H100.", "rev-vdW-DF2 relaxation of a slab in our DFT code, 5 runs (120 atoms): 216 to 423 s each on 16 vCPUs (AMD EPYC, Intel Xeon).", "rev-vdW-DF2 single point on a slab in our DFT code, with a search for lower electronic states, 3 runs (120 to 137 atoms): 105 to 1,068 s each on 16 vCPUs (AMD EPYC, Intel Xeon).", "a search for a fragment's poses with the learned potential PET-MAD (113 atoms): 1,345 s on 16 vCPUs (AMD EPYC).", "a search for a step's saddles with the learned potential PET-MAD, 2 runs (113 to 137 atoms): 1,325 to 2,742 s each on 16 vCPUs (Intel Xeon).", "a search for a fragment's poses among spectators with the learned potential PET-MAD (137 atoms): 1,231 s on 16 vCPUs (Intel Xeon).", "rev-vdW-DF2 search for a saddle and its ends in our DFT code, with the learned potential PET-MAD choosing the steps (137 atoms): 3,367 s on 16 vCPUs (Intel Xeon).", "r²SCAN+rVV10 single point on a slab in our DFT code, with a search for lower electronic states, 2 runs (120 to 137 atoms): 239 to 286 s each on 16 vCPUs (AMD EPYC, Intel Xeon).", "optB88-vdW single point on a slab in our DFT code, with a search for lower electronic states, 2 runs (120 to 137 atoms): 70 to 135 s each on 16 vCPUs (AMD EPYC, Intel Xeon).", "RPBE single point on a slab in our DFT code, with a search for lower electronic states, 2 runs (120 to 137 atoms): 45 to 66 s each on 16 vCPUs (AMD EPYC, Intel Xeon).", "rev-vdW-DF2 force constants of an adsorbate by finite differences in our DFT code, 3 runs (137 atoms): 1,140 to 1,691 s each on 16 vCPUs (Intel Xeon)."]}